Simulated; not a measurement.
{"formula": "TaN", "space_group": "P-6m2", "property": "surface energy and work function", "of": {"face": "(1 0 -1 1)", "terminations": ["N, with Ta at 0.32 Å beneath it as cut", "Ta, with N at 0.32 Å beneath it as cut"]}, "method": {"name": "r²SCAN on a slab", "program": "dft", "known_error": "In our r²SCAN tests, work functions were 0.2 eV too low on average and up to 0.7 (37 faces of 16 crystals), and five elements' mean surface energies within 21% of measurement; compounds' are untested."}, "notes": ["The surface stress is rough: in our test on one face of a metal, it went from 0.8 to 1.9 N/m with the mesh and the thickness.", "The slab's two sides differ, so its energy and stress are their means, and any pair of numbers is in the order of the terminations.", "The slab is bare and stoichiometric. A learned potential (PET-OMat) chose its cut and starting positions, from which r²SCAN relaxed it, with its middle held. A reconstruction may have been missed, and no other thickness was tried.", "The values leave out spin–orbit coupling.", "The remaining notes are on the crystal's structure and ground state.", "A real form can lie above another if it is made at high pressure or temperature. DFT can also misrank two forms, as r²SCAN puts rutile above anatase, and hcp Co above bcc."], "structure": {"cell": {"a": 2.936, "c": 2.885}, "sites": [["Ta", "1a", 0, 0, 0], ["N", "1d", "1/3", "2/3", 0.5]], "relaxed_in": "r²SCAN", "starting_structure": "a measured one from the Crystallography Open Database", "slab": {"atoms": 16, "thickness_A": 15.3, "surface_cell": {"a": 2.94, "b": 4.12, "gamma": 69.1}}}, "values": {"mean_surface_energy_J_per_m2": 3.36, "work_function_eV": [3.6, 4.11], "mean_tensile_surface_stress_averaged_over_directions_N_per_m": 4.9, "outer_atoms_move_out_from_slab_middle_A": [{"N": -0.08}, {"Ta": -0.03}]}, "measured": ["Measured on TaN (phase not stated): work function 4.3 eV (film, approximate, gate metal)."], "ground_state": {"method": "r²SCAN", "program": "dft", "energy_above_hull_meV_per_atom": 22, "magnetic_order": "none"}, "notes_on_the_results": {"notes": ["The cut breaks 26.6 Ta–N (2.23 Å) and 26.6 Ta–Ta (2.88 to 2.94 Å) bonds per nm², for the two new faces together.", "The remaining notes are on the crystal's structure and ground state.", "The crystal lies 22 meV per atom above another structure of this formula, a measured one (COD 2106407) in space group P-62m."]}, "run_times": {"this_property": ["The learned potential PET-OMat, screening and relaxations of candidate slabs, 3 runs (at most 112 atoms): from 17 s (1 face) to 81 s (12 faces) on 16 vCPUs, summing to 2.0 min.", "r²SCAN relaxation in a fixed cell, 3 runs (cell with vacuum): from 78 s (12 atoms, 169 k-points, 6 steps) to 2.3 min (20 atoms, 104 k-points, 6 steps) on 16 vCPUs, summing to 5.2 min.", "r²SCAN single point, 4 runs: from 14 s (2 atoms, 9,386 k-points) to 36 s (12 atoms, 361 k-points, cell with vacuum) on 4 vCPUs (AMD EPYC), summing to 1.7 min.", "r²SCAN single point, 2 runs (cell with vacuum): 26 s (16 atoms, 361 k-points) and 29 s (20 atoms, 209 k-points) on 16 vCPUs (AMD EPYC).", "Together these used 2.3 vCPU-hours.", "These runs were for 3 cuts of its faces together."]}}